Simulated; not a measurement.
{"formula": "YZrAg6", "space_group": "Pmm2", "property": "Bader charges", "method": {"name": "r²SCAN, with Bader's analysis of the density", "program": "our DFT code", "known_error": "In our tests on over 100 crystals, our DFT code's and VASP's mean charges of an element differed by 0.01 e in the median, and by about 0.3 e at most, in perchlorates, where our DFT code's match a calculation with all the electrons."}, "notes": ["Sites are numbered by element in the order of the structure's list, and are given only where an element's atoms differ by 0.05 e or more.", "A Bader charge is not an oxidation state: in a salt it's usually smaller, and in an alloy it also counts how the atoms share the space.", "Our own script averages the atoms' charges, and gives any maximum of the density on a bond between two like atoms of a non-metal or metalloid to those atoms.", "Electrons between the atoms, as in an electride, count as an atom's unless the density has a maximum there."], "values": {"mean_charges_e": {"Y": 1.73, "Zr": 1.6, "Ag": -0.56}, "charges_of_unlike_sites_e": {"Ag1": -0.51, "Ag2": -0.56, "Ag3": -0.56, "Ag4": -0.58}, "mean_basin_volumes_Å3": {"Y": 15.0, "Zr": 15.1, "Ag": 20.5}}, "structure": {"cell": {"a": 4.912, "b": 6.16, "c": 5.065}, "sites": [["Y", "1a", 0, 0, 0], ["Zr", "1d", 0.5, 0.5, 0.3131], ["Ag", "1b", 0, 0.5, 0.9887], ["Ag", "1c", 0.5, 0, 0.3483], ["Ag", "2g", 0, 0.2664, 0.4939], ["Ag", "2h", 0.5, 0.258, 0.8188]], "relaxed_in": "r²SCAN", "starting_structure": "a calculated one from the Open Quantum Materials Database"}, "ground_state": {"method": "r²SCAN", "program": "our DFT code", "energy_above_hull_meV_per_atom": 29, "magnetic_order": "none"}, "run_times": {"this_property": ["Our DFT code, r²SCAN single point with Bader charges (8 atoms, 588 k-points): 51 s on 4 vCPUs (AMD EPYC)."]}}